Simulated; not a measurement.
{"formula": "RhCu6Au2", "space_group": "P6/mmm", "property": "electric field gradients and quadrupole couplings", "method": {"name": "r²SCAN", "program": "dft", "known_error": "These runs use the DFT code's usual PAW data, as the ground state did."}, "notes": ["The gradients are for atoms at rest. Vzz is the tensor's principal value of largest size. A coupling is the size of eQVzz/h, for the isotope's tabulated quadrupole moment Q (Stone, IAEA, INDC(NDS)-0833, 2021).", "Spin–orbit coupling is left out, which can move the gradients at and beside Au. In our tests it moved some heavy elements' by next to nothing, and Bi's in Bi₂Se₃ by over half.", "The gradients are those of the magnetic state, whose order, uneven filling of the orbitals or slight distortion can give a site a gradient or an asymmetry that the structure's symmetry forbids. Where it makes a site's atoms differ, the largest is given. An NQR line leaves out the hyperfine field of that order, which would split it.", "The remaining notes are on the crystal's structure and ground state.", "The magnetic orders were compared without spin–orbit coupling, which is strong on Rh, and can change which is lowest."], "caution": "Some of these results are doubtful; see the notes after them.", "values": {"sites": {"Rh": {"Vzz_1e21_V_per_m2": 4.93, "asymmetry": 0.07}, "Cu": {"Vzz_1e21_V_per_m2": 1.99, "asymmetry": 0.33, "isotope": "63Cu", "quadrupole_coupling_size_MHz": 10.6, "highest_NQR_line_MHz": 5.39}, "Au": {"Vzz_1e21_V_per_m2": -21.0, "asymmetry": 0.0, "Vzz_axis": "along c (towards a neighbouring Au)", "isotope": "197Au", "quadrupole_coupling_size_MHz": 277, "highest_NQR_line_MHz": 139}}}, "structure": {"cell": {"a": 7.219, "c": 2.642}, "sites": [["Rh", "1a", 0, 0, 0], ["Cu", "6k", 0.3287, 0, 0.5], ["Au", "2c", "1/3", "2/3", 0]], "relaxed_in": "r²SCAN", "starting_structure": "a calculated one from the Alexandria database"}, "ground_state": {"method": "r²SCAN", "program": "dft", "energy_above_hull_meV_per_atom": 84, "magnetic_order": "antiferromagnetic", "kind_of_order_is_decided_in_this_method": false}, "notes_on_the_results": {"notes": ["By Löwdin's projections in the DFT code, Au's d orbitals hold 9.74 electrons, and dxy + dx²−y² − (dxz + dyz)/2 − dz² is +0.04, with z along the axis of Vzz. These counts move charge from anions to cations, so they compare only between sites with like neighbours, and to about 0.03 electron. A positive imbalance makes Vzz more positive, but uneven p orbitals, which aren't counted, often outweigh it.", "The gradient at Au is less sure than the known error says. Those of linear gold(I) were 11 to 38% too small, and those of square-planar gold(III) up to 1.9 mm/s off, most of all where the measured one is near zero.", "At Rh and Cu, a coarser mesh of k-points may change the gradient by up to a quarter, or by 0.04 × 10²¹ V/m² where it is small.", "The remaining notes are on the crystal's structure and ground state.", "The magnetic order is undecided, since the lowest states are too close to rank with confidence. DFT often gives a metal weak moments that the real one lacks, so this one's may not be real."]}, "run_times": {"this_property": ["r²SCAN single point with electric field gradients (18 atoms, 784 k-points, spin-polarised): 2.0 min on 16 vCPUs (Intel Xeon).", "r²SCAN single point with electric field gradients on a coarser k-mesh as a check (18 atoms, 360 k-points, spin-polarised): 56 s on 16 vCPUs (Intel Xeon).", "r²SCAN single point (18 atoms, 456 k-points, spin-polarised): 1.7 min on 16 vCPUs (AMD EPYC).", "Together these used 74 vCPU-minutes."]}}